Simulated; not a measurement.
{"formula": "Cu3AsSe2S2", "space_group": "C2", "property": "electric field gradients and quadrupole couplings", "method": {"name": "r²SCAN", "program": "dft", "known_error": "In our tests on 74 crystals, 83 quadrupole couplings of various elements lay typically 10% from the measured ones, and within 25% four times in five, though small ones can be far off."}, "notes": ["The gradients are for atoms at rest. Vzz is the tensor's principal value of largest size. A coupling is the size of eQVzz/h, for the isotope's tabulated quadrupole moment Q (Stone, IAEA, INDC(NDS)-0833, 2021). A site's number counts its element's sites in the structure's order.", "The remaining notes are on the crystal's structure and ground state.", "r²SCAN puts Cu's and Ag's filled d levels too high, so such a compound's gap is typically 0.6 to 1.1 eV too narrow, and can close."], "caution": "Some of these results are doubtful; see the notes after them.", "structure": {"cell": {"a": 12.012, "b": 5.402, "c": 5.421, "beta": 116.32}, "sites": [["Cu", "2a", 0, 0, 0], ["Cu", "4c", 0.2502, 0.4807, 0.2779], ["As", "2b", 0, 0.4658, 0.5], ["Se", "4c", 0.1302, 0.7299, 0.8806], ["S", "4c", 0.1252, 0.2283, 0.3742]], "relaxed_in": "r²SCAN", "starting_structure": "a calculated one from the Open Quantum Materials Database"}, "values": {"sites": {"Cu1": {"Vzz_1e21_V_per_m2": 3.68, "asymmetry": 0.09, "Vzz_axis": "at 65° to its shortest bond (to S)", "isotope": "63Cu", "quadrupole_coupling_size_MHz": 19.6, "highest_NQR_line_MHz": 9.81}, "Cu2": {"Vzz_1e21_V_per_m2": -2.14, "asymmetry": 0.12, "Vzz_axis": "at 42° to its shortest bond (to S)", "isotope": "63Cu", "quadrupole_coupling_size_MHz": 11.4, "highest_NQR_line_MHz": 5.71}, "As": {"Vzz_1e21_V_per_m2": 2.29, "asymmetry": 0.81, "isotope": "75As", "quadrupole_coupling_size_MHz": 17.2, "highest_NQR_line_MHz": 9.5}, "Se": {"Vzz_1e21_V_per_m2": 42.7, "asymmetry": 0.05}, "S": {"Vzz_1e21_V_per_m2": 17.6, "asymmetry": 0.12, "isotope": "33S", "quadrupole_coupling_size_MHz": 29.5, "highest_NQR_line_MHz": 14.8}}}, "ground_state": {"method": "r²SCAN", "program": "dft", "energy_above_hull_meV_per_atom": 24, "magnetic_order": "none"}, "notes_on_the_results": {"notes": ["By Löwdin's projections, Cu1's d orbitals hold 9.76 electrons, and dxy + dx²−y² − (dxz + dyz)/2 − dz² is +0.04, with z along the axis of Vzz; Cu2's d orbitals hold 9.75 electrons, and dxy + dx²−y² − (dxz + dyz)/2 − dz² is −0.01, with z along the axis of Vzz. These counts move charge from anions to cations, so they compare only between sites with like neighbours, and to about 0.03 electron. A positive imbalance makes Vzz more positive, but uneven p orbitals, which aren't counted, often outweigh it.", "At As, Se and S, a coarser mesh of k-points may change the gradient by up to a quarter, or by 0.04 × 10²¹ V/m² where it is small.", "Where the asymmetry is near 1, Vzz's sign and axis say little."]}, "run_times": {"this_property": ["r²SCAN single point with electric field gradients, 2 runs (8 atoms): 25 s (1,152 k-points) and 49 s (2,560 k-points) on 16 vCPUs (AMD EPYC).", "r²SCAN single point (8 atoms, 567 k-points): 17 s on 16 vCPUs (AMD EPYC).", "Together these used 24 vCPU-minutes."]}}